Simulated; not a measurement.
{"film": "Mo", "face": "Mo(111)", "precursor": "MoCl5", "co_reactants": ["HCOOH"], "about": "A calculated cycle of thermal atomic layer deposition (ALD), in growth on one face of the film itself, so it says nothing of nucleation on another material. Its values are calculated, and use a measurement only where they say so. The precursor and the process may never have been tried, and volatility wasn't calculated. * marks an adsorbed species, (g) a gas and (s) a solid. Formulas show which atoms are joined, and no multiple bonds.", "caveat": "In rev-vdW-DF2's tests of this slab with Cl, CO and an adatom, a finer k-mesh than the energies' moved an energy of adsorption by up to 0.03 eV (1.5%), a wider cell (where the site was the same) by 0.010 eV (0.6%), and more held layers by 0.06 eV (3.7%), where the percentages are of those energies' mean size.", "series": ["Thermal ALD on Mo(111) with HCOOH, in which the metal's precursor changes", "Thermal ALD on Mo(111) from MoCl5, in which the co-reactant changes", "Thermal ALD from MoCl5 and HCOOH, in which the film or its face changes"], "conditions": "MoCl5 at 10 Pa for 2 s, then HCOOH at 100 Pa for 10 s, each followed by 5 s in vacuum.", "method": {"slab": "The slab was cut from the crystal at rev-vdW-DF2's lattice (a = 3.149 Å), and is 9.7 Å thick, with its lowest 50% of atoms held. In rev-vdW-DF2 its surface energy is 8% above that of the lowest face that was tried, (110).", "dft": "Plane-wave PAW DFT in our DFT code. Each adsorbed fragment and each step was calculated alone on a slab about 11 to 14 Å wide. Learned potentials proposed poses and paths, and rev-vdW-DF2 gave the structures and the adsorbates' harmonic vibrations. r²SCAN+rVV10, optB88-vdW and RPBE are single points on those. optB88-vdW is close kin to rev-vdW-DF2, so their agreement shows little. RPBE has no dispersion, and can leave a molecule unbound on those structures, which acts as a false barrier to its landing, so its kinetics means little for bulky precursors.", "network": "The steps were listed by rule: the loss of each ligand, the scissions of small fragments, chosen transfers of H and of ligands, and the ways to volatile products. A step outside that list may be faster. A metal complex or silane that any of our cycles doses is taken only in the pose in which it lands, even where a step makes it on the face. Some have a form that is lower by 0.2 to about 2 eV, so such a step can be far too slow. No step here joins C* to C2*, which can matter. ", "rates": "Harmonic transition-state theory, on the adsorbates' own modes less a saddle's lowest, with those under 50 cm⁻¹ raised to that, and ideal gases with their full entropy. There's no tunnelling, and equivalent paths count once. Diffusion and a molecule's landing in its adsorbed state are assumed to have no barrier. An atom joins or leaves a solid, with no barrier, as a bare adatom. On a flat face a lone one usually lies well above the solid, so the last ligand may leave more easily at a real step or island. A metal atom can also do so with one of the face's O, as at a kink, and in a further run with one halogen. Either can give etching, which may or may not be real. Where DFT's layers of a compound film's own elements, or of Al or Zn, gather into islands, atoms also pass straight between those and the solids, which can speed etching as well as growth, though a step's values are a lone adatom's. Other atoms first have to leave theirs.", "simulation": "Our own mean-field rate equations, with 15 sites a nm² and nothing fitted to measurements, ran from the clean face for up to 100 cycles. Residues can go on building up for thousands, so even a growth that isn't marked as still changing may later fall, or stop. By-products never return, one with a metal, Si or B but no C or H leaves no faster than its vapour pressure in that functional allows (where it isn't also a reactant, and the calculated solids and 100 Pa of O2 can make it up; RPBE's is often many powers of ten above the others', and can give false etching), and the face keeps its structure. In a cycle, residues stay on top and block the face, and a solid that their chemical potentials favour is only noted. The precursor was also run by itself, on the steps that all its cycles on this face share, and once more with its metal's carbides, nitrides, oxides and phosphides free to grow and one atomic layer of the film within reach. Any carbon of its own can also become graphite, with no barrier, in a third such run, and in no other. In those three its own O, and its N except on a nitride, are crowded as its other fragments are. No other solid has a surface of its own, so the model can miss the growth of an oxide that ends a real window. The cycles ended sooner only where they repeated exactly, or were very slow to integrate. Any others are marked as still changing if their deposit varied by over 5% plus 0.005 atoms a nm² in the last 30, unless they swing. A swing's mean can depend on the time steps. Bare foreign adatoms that are under 1e-20 a site name no solid, unless the face also holds islands of them, or bare carbon chains.", "crowding": "A fragment's binding weakens as in DFT's layers of it, or of one with the same two or more atoms other than H, and steeply beyond the densest, which a small cell can make too sharp for a large ligand. Any other, and NH3, is raised by the layer's spreading pressure times its van der Waals footprint, and if it's volatile by at most its binding. Any attraction in DFT's layers is left out, unless single atoms gather into islands. A gas with a calculated vapour pressure counts as volatile above 1e-4 Pa, a sharp switch that can itself start or stop the growth. Only this cycle's own layers lend their curves, so another cycle on this face may crowd the same fragment differently. A molecule that may lie on top of the layer takes almost no room, so one that evaporates slowly can pile up past a layer. A metal complex's saddle is raised as its reactants are, and any other by the mean of its two sides. There are no hydrogen bonds between unlike species, so NH3 and H2O are hindered too much. In 5678 of our rev-vdW-DF2 calculations of a fragment or a saddle in a layer of another, made after this rule was chosen, the mean rise was 0.52 eV, and 0.80 eV by this rule, whose mean error was 0.50 eV (77% of the rises' mean size). 40% of those layers were of O, CO, Cl or F, and 75% on pure metals. A full layer can jam, since a step's products need their whole size in it, which can give a false lack of growth. Growth can be very sensitive to those sizes: making one residue 7% smaller cut one cycle's a hundredfold, and giving fragments that differ only in H their own sizes, in place of one, moved some onsets by over 200 K, in several functionals alike. The model also assumes that H crowds only H, that bare metal atoms crowd only each other, that a co-reactant's own O, N, halogen, Si, B, Al or Zn species crowd only each other (but for O beside a halide or oxide precursor), and that all the rest crowd each other. In DFT's layers those groups do crowd each other. The assumption stands in for a real layer's defects and for reactions on top of it, so the groups' amounts can add up to more than a real face holds. One further run has a single group."}, "checks_against_measurements": ["This model missed our pass mark against published processes (70% of each outcome right, and temperatures within 50 K, better than guessing their median and 75% in order). So did an earlier version, whose cases guided its changes. It ran at its own doses, on flat faces, and is fitted to no case, but wasn't built blind to any. Growth counted, self-limited or not, at any temperature that the paper tried, unless one foreign solid stayed favoured. The figures are rev-vdW-DF2's. Its new cases are too few for a pass. Of 6 processes that grew the metal, it grew it in 3, but all of those are just old cases with one more dose. In 6 that grew an oxide or a nitride, it grew no metal, but nothing else either. For 7 precursors, its temperatures of decomposition were a mean 219 K from the published ones (42% of the absolute temperature; +162 K with its sign), or 120 K (23%; +40 K) if their carbon can become graphite, against 85 K for guessing their median. Many of the published ones are only upper bounds, and one is disputed. On the old cases, which are no test of the changes, it grew the metal in 19 of the 24 that did (RPBE in 4, and rev-vdW-DF2 in 2 if every adsorbate crowds every other), and wrongly in 3 of the 11 that didn't. It was off by 78 K (16%; +58 K) in 18 lowest reported temperatures of growth, against 47 K for guessing, and by 267 K (50%; +255 K) in 8 of decomposition, or 126 K (24%; +37 K) with graphite, against 86 K. Temperatures outside 50 to 650 °C count as those ends, and without graphite 9 of the 15 precursors didn't decompose below 650 °C. Most of the processes that grew the metal burn the ligands of Ru, Rh or Ir, and none confirms the model's growth from a chloride, or of a silicide or an aluminide.", "The model also missed our pass mark on published processes for Co, Cu, Ni, Pt, W and four nitrides, with no silicide or aluminide among them. They were listed beforehand, but the model was then changed after runs on closely related cycles, and a few weren't calculated. In rev-vdW-DF2 it grew the metal in 13 of 15 that did (7 if every adsorbate crowds every other, and 4 in RPBE), though two of those were only a Cu precursor's own decomposition. The count stayed at 13 until more of nitrogen's steps were added, which made it 14, but that came after these results had been seen, so the gain is no test. It grew the metal in just 2 of 12 more that had been set aside as poorer tests. It grew a conducting nitride in 2 of 10 that did, and only from 450 °C. Of 28 that gave an oxide, another nitride or nothing, it wrongly grew the conductor in 11 (4 with that crowding), and nothing in 14. With O₂ or O₃ as the only co-reactant, all 12 processes of Co, Cu, Ni and W really gave oxides, but it gave the metal in 7. It was off by a mean 122 K (23% of the absolute temperature; +89 K with its sign) in 11 lowest reported temperatures of growth, most of all on the nitrides, against 79 K for guessing their median. In 11 temperatures of decomposition, many only bounds and none on Cu or Ni, it was off by 264 K (51%; +264 K), or 135 K (26%; +84 K) with graphite, against 66 K. Those figures count as 650 °C the 2 that didn't grow below that, and the 7 that didn't decompose (1 with graphite).", "Against the tabulated enthalpies of 26 whole reactions of 12 precursors (halides, carbonyls and RuO₄), for each molecule of precursor, the mean absolute error was 1.57 eV (47% of the mean size) in rev-vdW-DF2, 1.59 (47%) in r²SCAN+rVV10, 1.94 (57%) in optB88-vdW and 1.76 (52%) in RPBE. Every one was too far uphill in every method, so the methods' spread doesn't show this error. VASP repeated three of them in all but RPBE, and was a further 0.05 to 0.36 eV uphill (2% to 13% of the error). In rev-vdW-DF2, 93 differences between them of over 0.3 eV (5.1 on average) were 15% off, and 95% had the right sign. So rev-vdW-DF2 missed our pass mark (0.5 eV and 15%). For 3 that burn two precursors' ligands, the mean absolute error was 5.53 eV (8.9% of the mean size) in rev-vdW-DF2, 4.46 (7.1%) in r²SCAN+rVV10, 5.67 (9.1%) in optB88-vdW and 4.88 (7.8%) in RPBE. So rev-vdW-DF2 missed our pass mark (the same).", "Against 15 barriers of small molecules on Ru, Rh, Ir and NiAl, derived from measurements (three are those of functionals that match molecular beams, one of them RPBE), the mean absolute error was 0.41 eV (46% of the mean size) in rev-vdW-DF2, 0.50 (55%) in r²SCAN+rVV10, 0.35 (39%) in optB88-vdW and 0.16 (18%) in RPBE. On average rev-vdW-DF2 put the 7 from the gas 0.56 eV (77%) too low, the 5 splittings on the surface 0.29 eV (31%) too low and the 3 recombinations 0.28 eV (22%) too high. In rev-vdW-DF2, 29 differences between them of over 0.2 eV (0.87 on average) were 58% off, and 86% had the right sign. So rev-vdW-DF2 missed our pass mark (0.2 eV and 25%, with differences under 50% off and 85% right in sign). RPBE met it. Trends between faces are barely tested. No measured case had a halogen, a precursor or a large ligand, or was on Mo or a silicide.", "Against 9 binding energies of H, O and small molecules on Ru, Rh and Ir, derived from measurements, the mean absolute error was 0.33 eV (29% of the mean size) in rev-vdW-DF2, 0.49 (43%) in r²SCAN+rVV10, 0.33 (29%) in optB88-vdW and 0.29 (25%) in RPBE. In rev-vdW-DF2, all of them were too strong. RPBE's error is mostly that of NH₃ and two alkanes, which it binds too weakly or not at all. In rev-vdW-DF2, 7 differences between them of over 0.2 eV (0.61 on average) were 25% off, and 100% had the right sign. So rev-vdW-DF2 missed our pass mark (0.2 eV and 25%, with differences under 50% off and 85% right in sign). Trends between faces are barely tested. No measured case had a halogen, a precursor or a large ligand, or was on Mo or a compound."], "this_network": {"fragments": 52, "steps": {"with a saddle": 75, "with no saddle on their lowest proposed path": 4, "with an estimated top": 4, "dropped, since a fragment of theirs falls apart by itself": 6}, "layers": 12}, "how_steps_are_given": "Each functional's list is the reaction energy and the barrier (electronic, in eV), and log10 of the rate constant per second at 200, 300 and 400 °C. All are for the bare face, and count from reactants that lie apart, so crowding changes them. A rate is the constant times each reactant's coverage, and a landing's is for one site at its dose's pressure. The bonds and the prefactor are rev-vdW-DF2's, and the prefactor goes with the electronic barrier at 300 °C. The lists of fastest steps rank only scissions, chosen transfers and desorption, and not additions or most other reverse steps, which may be faster.", "cycle": {"simulation": "rev-vdW-DF2's at 400 °C", "outcome": "etching, with solid MoO2 favoured", "route": "A closed route for one unit of film, which doesn't run at any useful rate. It's pieced together from the commonest steps in any of that simulation's cycles, with a preference for taking up a co-reactant and for ordinary by-products.", "net": {"reaction": "MoCl5(g) + 5/2 HCOOH(g) → Mo(s) + 5/2 CO2(g) + 5 HCl(g)", "electronic energy, and free energy at 200, 300 and 400 °C with each gas at 1 bar, in eV": {"rev-vdW-DF2": [0.71, -2.08, -2.57, -3.05], "r²SCAN+rVV10": [0.95, -1.84, -2.32, -2.81], "optB88-vdW": [0.94, -1.85, -2.33, -2.82], "RPBE": [0.2, -2.59, -3.08, -3.57]}, "agreement": "The functionals agree on the sign at 300 °C, where they differ by up to 0.76 eV, or 30% of its mean size.", "by_other_methods": {"about": "Enthalpy at 298 K, partly from measurement. The gases and the solid's free atoms are in each method, in Gaussians, with rev-vdW-DF2's vibrations. The atoms condense by their elements' measured enthalpies of sublimation (CRC Handbook, 2000), and a compound forms from its elements in rev-vdW-DF2. It has no spin–orbit coupling, whose lowering of a heavy atom would put deposition further downhill. No rate or simulation uses it. Against the tabulated enthalpies of 12 reductions of gaseous halides and oxides by H₂, the mean absolute error was 0.46 eV (20% of the mean size) in ωB97M-V, 0.55 (23%) in ωB97M(2) and 0.35 (15%) in CCSD(T). So ωB97M-V missed our pass mark (0.5 eV and 15%). On the 26 reactions by which the slabs' methods were checked, the mean absolute error was 0.72 eV (21% of the mean size) in ωB97M-V, 0.85 (25%) in ωB97M(2) and 0.32 (9.4%) in CCSD(T). On the 3 that burn ligands, the mean absolute error was 1.68 eV (2.7% of the mean size) in ωB97M-V, 1.68 (2.7%) in ωB97M(2) and 0.32 (2.1%) in CCSD(T) (on the 1 that gave a value). No scored case had Rh or Ir.", "enthalpy_at_25_°C_eV": {"CCSD(T)": -1.34, "ωB97M-V": -1.31, "ωB97M(2)": -1.03}}}, "doses": [{"dose": "MoCl5", "sum": "4 Mo(s) + MoCl5(g) + 10 O* → 5 MoO2Cl*", "steps": [{"step": "MoCl5(g) → MoCl5*", "rev-vdW-DF2": [-6.95, 0.0, 3.7, 3.6, 3.6], "r²SCAN+rVV10": [-7.53, 0.0, 3.7, 3.6, 3.6], "optB88-vdW": [-6.86, 0.0, 3.7, 3.6, 3.6], "RPBE": [-4.98, 0.0, 3.7, 3.6, 3.6]}, {"step": "MoCl5* → MoCl2* + 3 Cl*, with no saddle by assumption", "note": "Many starts of MoCl5* fell apart as they relaxed on the learned potential PET-MAD, so the simulation lets it split and rejoin with no saddle, beside any path that has one. DFT didn't test that.", "reaction_energy_eV": {"rev-vdW-DF2": -2.93, "r²SCAN+rVV10": -3.2, "optB88-vdW": -2.94, "RPBE": -3.15}}, {"step": "MoCl2* + O* → MoOCl2*", "rev-vdW-DF2": [-0.01, 0.66, 6.0, 7.3, 8.1], "r²SCAN+rVV10": [-0.04, 0.74, 5.1, 6.5, 7.5], "optB88-vdW": [-0.02, 0.6, 6.6, 7.8, 8.6], "RPBE": [-0.08, 0.28, 10.1, 10.6, 11.0], "bonds_at_the_saddle": "Mo–O 3.52 Å", "log10_prefactor": 13.0}, {"step": "MoOCl2* → MoOCl* + Cl*", "rev-vdW-DF2": [-0.14, 0.28, 9.8, 10.4, 10.7], "r²SCAN+rVV10": [-0.17, 0.32, 9.3, 9.9, 10.4], "optB88-vdW": [-0.15, 0.28, 9.8, 10.3, 10.7], "RPBE": [-0.1, 0.25, 10.1, 10.6, 10.9], "bonds_at_the_saddle": "Mo–Cl 2.92 Å", "log10_prefactor": 12.8}, {"step": "MoOCl* + O* → MoO2Cl*", "times": "5", "rev-vdW-DF2": [-0.34, 0.59, 6.6, 7.7, 8.5], "r²SCAN+rVV10": [-0.4, 0.68, 5.7, 7.0, 7.9], "optB88-vdW": [-0.35, 0.54, 7.2, 8.2, 8.9], "RPBE": [-0.42, 0.22, 10.6, 11.1, 11.4], "bonds_at_the_saddle": "Mo–O 3.33 Å", "log10_prefactor": 13.0}, {"step": "Mo(s) + O* → MoO*, as at a kink, with no saddle by assumption", "times": "4", "reaction_energy_eV": {"rev-vdW-DF2": 0.01, "r²SCAN+rVV10": 0.02, "optB88-vdW": -0.01, "RPBE": -0.3}}, {"step": "MoO* + Cl* → MoOCl*", "times": "4", "rev-vdW-DF2": [-0.07, 0.26, 9.5, 10.0, 10.3], "r²SCAN+rVV10": [-0.07, 0.3, 9.0, 9.6, 10.0], "optB88-vdW": [-0.07, 0.27, 9.4, 9.9, 10.2], "RPBE": [0.01, 0.31, 8.9, 9.5, 9.9], "bonds_at_the_saddle": "Mo–Cl 3.17 Å", "log10_prefactor": 12.3}]}, {"dose": "HCOOH", "sum": "5 MoO2Cl* + 5/2 HCOOH(g) → 5 Mo(s) + 5/2 CO2(g) + 5 HCl(g) + 10 O*", "steps": [{"step": "MoO2Cl* → MoO2* + Cl*", "times": "5", "rev-vdW-DF2": [-0.06, 0.26, 10.3, 10.8, 11.1], "r²SCAN+rVV10": [-0.07, 0.32, 9.7, 10.2, 10.7], "optB88-vdW": [-0.07, 0.22, 10.6, 11.1, 11.4], "RPBE": [-0.01, 0.18, 11.1, 11.4, 11.7], "bonds_at_the_saddle": "Mo–Cl 3.59 Å", "log10_prefactor": 13.0}, {"step": "HCOOH(g) → HCOOH*", "times": "5/2", "rev-vdW-DF2": [-1.72, 0.0, 5.1, 5.0, 5.0], "r²SCAN+rVV10": [-1.97, 0.0, 5.1, 5.0, 5.0], "optB88-vdW": [-1.77, 0.0, 5.1, 5.0, 5.0], "RPBE": [-0.9, 0.0, 5.1, 5.0, 5.0]}, {"step": "HCOOH* → COOH* + H*", "times": "5/2", "rev-vdW-DF2": [-0.33, 0.38, 9.8, 10.3, 10.7], "r²SCAN+rVV10": [-0.42, 0.37, 9.9, 10.4, 10.7], "optB88-vdW": [-0.3, 0.45, 9.0, 9.7, 10.2], "RPBE": [-0.36, 0.4, 9.5, 10.1, 10.5], "bonds_at_the_saddle": "C–H 1.31 Å", "log10_prefactor": 13.6}, {"step": "MoO2* → MoO* + O*", "times": "5", "rev-vdW-DF2": [0.47, 1.13, 1.3, 3.4, 4.8], "r²SCAN+rVV10": [0.54, 1.25, 0.0, 2.3, 3.9], "optB88-vdW": [0.49, 1.12, 1.4, 3.5, 4.9], "RPBE": [0.42, 0.93, 3.4, 5.1, 6.3], "bonds_at_the_saddle": "Mo–O 2.90 Å", "log10_prefactor": 13.3}, {"step": "COOH* → CO2* + H*", "times": "5/2", "rev-vdW-DF2": [-1.06, 0.46, 9.7, 10.3, 10.7], "r²SCAN+rVV10": [-1.12, 0.52, 9.1, 9.8, 10.2], "optB88-vdW": [-1.09, 0.53, 9.0, 9.7, 10.2], "RPBE": [-1.08, 0.55, 8.8, 9.5, 10.0], "bonds_at_the_saddle": "O–H 1.24 Å", "log10_prefactor": 14.3}, {"step": "CO2* → CO2(g)", "times": "5/2", "rev-vdW-DF2": [2.0, 2.0, -4.9, -1.3, 1.3], "r²SCAN+rVV10": [2.23, 2.23, -7.4, -3.3, -0.4], "optB88-vdW": [2.03, 2.03, -5.2, -1.5, 1.1], "RPBE": [1.29, 1.29, 2.6, 5.0, 6.6], "log10_prefactor": 16.4}, {"step": "MoO* → Mo(s) + O*, as at a kink, with no saddle by assumption", "times": "5", "reaction_energy_eV": {"rev-vdW-DF2": -0.01, "r²SCAN+rVV10": -0.02, "optB88-vdW": 0.01, "RPBE": 0.3}}, {"step": "Cl* + H* → HCl(g)", "times": "5", "note": "No minimum was found for HCl*, whose pieces stand for it.", "rev-vdW-DF2": [2.69, 2.69, -13.6, -8.6, -5.2], "r²SCAN+rVV10": [3.01, 3.01, -17.0, -11.4, -7.6], "optB88-vdW": [2.73, 2.73, -14.0, -9.0, -5.5], "RPBE": [2.17, 2.17, -8.0, -4.0, -1.3], "log10_prefactor": 15.0}]}]}, "competing_reactions": {"fastest_steps_of_each_reactant_and_ligand": {"MoCl5*": [{"step": "MoCl5* → MoCl4* + Cl*", "note": "Its lowest proposed path had no saddle. Any further barrier is the height of a pose on that path over the lowest one. In DFT further bonds parted beyond its top.", "rev-vdW-DF2": [-0.64, 0.0, 13.0, 13.1, 13.0], "r²SCAN+rVV10": [-0.69, 0.0, 13.0, 13.1, 13.1], "optB88-vdW": [-0.76, 0.0, 13.0, 13.0, 12.9], "RPBE": [-0.72, 0.0, 12.7, 12.6, 12.5], "log10_prefactor": 13.1}, {"step": "MoCl5* → MoCl2* + 3 Cl*, with no saddle by assumption", "values": "as above"}, {"step": "MoCl5* → MoCl5(g)", "rev-vdW-DF2": [6.95, 6.95, -54.8, -42.1, -33.2], "r²SCAN+rVV10": [7.53, 7.53, -61.0, -47.2, -37.5], "optB88-vdW": [6.86, 6.86, -53.8, -41.3, -32.5], "RPBE": [4.98, 4.98, -33.8, -24.8, -18.4], "log10_prefactor": 19.0}], "HCOOH*": [{"step": "HCOOH* → HCO* + OH*", "rev-vdW-DF2": [-0.77, 0.11, 12.4, 12.5, 12.6], "r²SCAN+rVV10": [-0.86, 0.14, 12.1, 12.3, 12.4], "optB88-vdW": [-0.74, 0.08, 12.7, 12.8, 12.9], "RPBE": [-0.73, 0.08, 12.7, 12.8, 12.9], "bonds_at_the_saddle": "C–O 1.86 Å", "log10_prefactor": 13.5}, {"step": "HCOOH* → COOH* + H*", "values": "as above"}, {"step": "HCOOH* → HCOO* + H*", "rev-vdW-DF2": [-1.06, 0.5, 9.0, 9.6, 10.1], "r²SCAN+rVV10": [-1.19, 0.52, 8.8, 9.5, 9.9], "optB88-vdW": [-1.1, 0.6, 7.9, 8.8, 9.4], "RPBE": [-1.08, 0.61, 7.8, 8.7, 9.3], "bonds_at_the_saddle": "O–H 1.30 Å", "log10_prefactor": 14.0}, {"step": "HCOOH* → HCOOH(g)", "rev-vdW-DF2": [1.72, 1.72, -1.0, 2.1, 4.3], "r²SCAN+rVV10": [1.97, 1.97, -3.7, -0.1, 2.4], "optB88-vdW": [1.77, 1.77, -1.5, 1.7, 3.9], "RPBE": [0.9, 0.9, 7.7, 9.3, 10.4], "log10_prefactor": 17.3}]}, "the_precursor_alone": {"about": "One dose and purge of the precursor on the clean face at 400 °C, in rev-vdW-DF2's simulation.", "gases_given_off_less_taken_up_per_nm2": {"MoCl5(g)": -240, "MoCl4(g)": 240, "Cl2(g)": 120, "Cl(g)": 0.0062}, "left_on_each_nm2": {"Cl*": 2.2, "MoCl3*": 2.2, "Mo*": 0.97}, "doubt": "For its gases to leave at 400 °C, the model's crowding has to weaken their binding: MoCl4's by at least 3.0 eV and Cl2's by at least 3.8 eV. On a real face they may stay, or react in another way.", "one_of_its_routes": "MoCl5(g) → MoCl4(g) + 1/2 Cl2(g)", "steps": [{"step": "MoCl5(g) → MoCl5*", "values": "as above"}, {"step": "MoCl5* → MoCl4* + Cl*", "values": "as above"}, {"step": "MoCl4* → MoCl4(g)", "rev-vdW-DF2": [5.66, 5.66, -41.3, -31.0, -23.8], "r²SCAN+rVV10": [5.83, 5.83, -43.1, -32.5, -25.1], "optB88-vdW": [5.66, 5.66, -41.3, -31.0, -23.8], "RPBE": [3.8, 3.8, -21.5, -14.7, -9.9], "log10_prefactor": 18.7}, {"step": "2 Cl* → Cl2(g)", "times": "1/2", "note": "No minimum was found for Cl2*, whose pieces stand for it.", "rev-vdW-DF2": [5.98, 5.98, -48.2, -37.3, -29.6], "r²SCAN+rVV10": [6.59, 6.59, -54.7, -42.6, -34.2], "optB88-vdW": [6.04, 6.04, -48.9, -37.8, -30.1], "RPBE": [5.21, 5.21, -40.1, -30.6, -23.9], "log10_prefactor": 15.3}]}, "by_thermodynamics": {"about": "Each reactant's most favourable overall reaction by itself or with the film, whatever its rate, among the calculated solids and this network's gases, by rev-vdW-DF2's free energy at 300 °C.", "MoCl5": {"reaction": "3/2 Mo(s) + MoCl5(g) → 5/2 MoCl2(s)", "electronic energy, and free energy at 200, 300 and 400 °C with each gas at 1 bar, in eV": {"rev-vdW-DF2": [-3.11, -1.89, -1.65, -1.41], "r²SCAN+rVV10": [-3.41, -2.19, -1.95, -1.71], "optB88-vdW": [-3.35, -2.12, -1.88, -1.64], "RPBE": [-1.74, -0.52, -0.28, -0.04]}, "agreement": "The functionals agree on the sign at 300 °C, where they differ by up to 1.67 eV, or 116% of its mean size."}, "HCOOH": {"reaction": "3 Mo(s) + HCOOH(g) → Mo2C(s) + MoO2(s) + H2(g)", "electronic energy, and free energy at 200, 300 and 400 °C with each gas at 1 bar, in eV": {"rev-vdW-DF2": [-2.92, -2.76, -2.68, -2.61], "r²SCAN+rVV10": [-3.05, -2.89, -2.81, -2.74], "optB88-vdW": [-3.18, -3.03, -2.95, -2.87], "RPBE": [-1.71, -1.56, -1.48, -1.4]}, "agreement": "The functionals agree on the sign at 300 °C, where they differ by up to 1.47 eV, or 59% of its mean size."}}, "decomposition_in_the_gas": {"method": "Single points in Gaussian bases in our DFT code, on PBE0-D3(BJ) structures, for the single steps that a search with the learned potential OrbMol-v2 found likeliest. Saddles have transition-state theory's rates, and bonds that break without one a ceiling, from rejoining at every collision. The rates are for 10 Pa of the vapour in 100 Pa of N2, and are forward ones alone, so less is lost where the products rejoin. Surfaces, chains and routes of several steps aren't counted, and can be far faster. Against 5 measured rates of silanes' and aluminium alkyls' eliminations at high pressure, the rates were off by a mean factor of 18.1 in ωB97M-V, 19.8 in PBE0-D3(BJ) and 86.0 in r²SCAN-D4. As free-energy barriers, in ωB97M-V, 8 differences between them of over 0.2 eV (0.68 on average) were 29% off, and 100% had the right sign. So ωB97M-V missed our pass mark (tenfold, with differences under 50% off and 85% right in sign). No transition metal's rate was checked, nor the slowing at low pressure. These rates aren't in the simulation.", "MoCl5": {"fastest_at_400_°C": "MoCl5 → MoCl4 + Cl", "log10 of a ceiling on the calculated channels' forward rate per second at 200, 300 and 400 °C": {"ωB97M-V": [-2.2, 0.4, 2.0], "PBE0-D3(BJ)": [-3.7, -0.8, 1.1], "r²SCAN-D4": [-5.9, -2.4, -0.1], "ωB97M(2)": [-4.0, -1.0, 0.9], "CCSD(T)": [-3.0, -0.3, 1.5]}}, "HCOOH": {"fastest_at_400_°C": "HCOOH → H2O + CO", "log10 of the calculated channels' forward rate per second at 200, 300 and 400 °C": {"ωB97M-V": [-18.4, -13.1, -9.4], "PBE0-D3(BJ)": [-18.0, -12.8, -9.1], "r²SCAN-D4": [-16.7, -11.7, -8.2], "ωB97M(2)": [-18.3, -13.0, -9.3], "CCSD(T)": [-18.4, -13.1, -9.3]}}}}, "simulated_growth": {"about": "Simulated every 25 °C. Growth is the metal's atoms a nm² in the last cycle, and counts from 0.15. It's unlimited, as in chemical vapour deposition, if it's over 30 or if a dose of the precursor by itself still deposits over a quarter as much after 200 to 1,900 s of it, on the shared steps, which lack any traps or routes that this cycle's add. That deposit may then still be changing, by tenfold or more. What one reactant deposits otherwise is named at about that share, and etching is a net loss of the metal. Such rates assume an endless supply of gas. Self-limited growth needn't be saturated, since the cycle may clear the residues that stop a reactant by itself. A window is where growth is self-limited, the metal's share of the deposit is within 9 at.% of the film's, the precursor doesn't go on depositing with its residues, and no foreign solid is named. One is named only if it's favoured at the end of every dose (in unlimited growth, of the precursor's), among the elements and the incomplete set of compounds, nearly all binary, that were calculated. The face also has to hold over one atom a nm² of each of its foreign elements, even if only in whole ligands, so a solid may be favoured within a window too. Of several, the one that gains most for each of its atoms is named, though another may be more stable. All four functionals put every checked deposition from a halide, a carbonyl or RuO4 too far uphill, by about half of its enthalpy's mean size, so a lack of growth, or etching, may be false even where they agree.", "doubt": "MoO2 leaves as fast as its vapour pressure in the model allows at 625 to 650 °C in RPBE. That rate is an upper bound, and the pressure can be several powers of ten off, so any etching, onset or end of growth there is unsure. Near or below the simulated amounts of Cl* and O*, DFT's layers rebuild the face or react, so their saturation is unsure, and a real face may go on reacting.", "rev-vdW-DF2": {"outcomes": {"50 to 325 °C": "no growth of Mo, with solid MoCl2 favoured", "350 °C": "etching", "375 to 475 °C": "etching, with solid MoO2 favoured", "500 to 650 °C": "etching"}, "°C": [100, 150, 200, 250, 300, 350, 400], "Mo in a cycle": [0, 0, 0, 0, 0, -2.4, -1.8], "Mo from the precursor alone": [0, 0, 0, 0, 0, -0.038, -2.7], "at_325_°C_where_the_cycles_give_no_growth": {"left_on_each_nm2": {"Cl*": 11, "Mo*": 0.62}}}, "r²SCAN+rVV10": {"outcomes": {"50 to 375 °C": "no growth of Mo, with solid MoCl2 favoured", "400 to 600 °C": "etching, with solid MoO2 favoured", "625 to 650 °C": "etching"}, "°C": [100, 150, 200, 250, 300, 350, 400], "Mo in a cycle": [0, 0, 0, 0, 0, 0, -2.1], "Mo from the precursor alone": [0, 0, 0, 0, 0, 0, -0.015], "at_375_°C_where_the_cycles_give_no_growth": {"left_on_each_nm2": {"Cl*": 11, "Mo*": 0.47, "O*": 0.21}}}, "optB88-vdW": {"outcomes": {"50 to 325 °C": "no growth of Mo, with solid MoCl2 favoured", "350 to 500 °C": "etching, with solid MoO2 favoured", "525 to 650 °C": "etching"}, "°C": [100, 150, 200, 250, 300, 350, 400], "Mo in a cycle": [0, 0, 0, 0, 0, -3.0, -2.6], "Mo from the precursor alone": [0, 0, 0, 0, 0, -0.031, -2.1], "at_325_°C_where_the_cycles_give_no_growth": {"left_on_each_nm2": {"Cl*": 11, "Mo*": 0.81, "O*": 0.2}}}, "RPBE": {"outcomes": {"50 to 175 °C": "no growth of Mo, with solid MoCl2 favoured", "200 to 650 °C": "etching"}, "°C": [100, 150, 200, 250, 300, 350, 400], "Mo in a cycle": [0, 0, -3.2, -3.2, -4.2, -14, -140], "Mo from the precursor alone": [0, 0, -0.4, -2.0, -2.5, -12, -140], "at_175_°C_where_the_cycles_give_no_growth": {"left_on_each_nm2": {"Cl*": 7.6, "Mo*": 0.44}}}, "rev-vdW-DF2, if every adsorbate crowds every other": {"50 to 325 °C": "no growth of Mo, with solid MoCl2 favoured", "350 to 475 °C": "etching, with solid MoO2 favoured", "500 to 650 °C": "etching"}, "rev-vdW-DF2, if a metal atom can join or leave the film with one halogen, as at a kink": {"50 to 250 °C": "no growth of Mo, with solid MoCl2 favoured", "275 °C": "etching, with solid MoCl2 favoured", "300 to 325 °C": "etching", "350 to 425 °C": "etching, with solid MoO2 favoured", "450 to 650 °C": "etching"}}, "one_simulated_cycle": {"about": "Cycle 66 of rev-vdW-DF2's simulation at 400 °C, on each nm². Only the largest amounts are given.", "doses": [{"dose": "MoCl5", "gases_given_off_less_taken_up": {"MoCl5(g)": -140, "MoCl4(g)": 140, "Cl2(g)": 69, "MoO2Cl2(g)": 2.4, "MoOCl3(g)": 0.013}, "left_after_its_purge": {"MoO2Cl*": 3.1, "Mo*": 0.97, "O*": 0.55, "Cl*": 0.37}}, {"dose": "HCOOH", "gases_given_off_less_taken_up": {"HCOOH(g)": -19, "H2(g)": 18, "CO2(g)": 14, "CO(g)": 5.7, "HCl(g)": 2.7, "MoO2Cl2(g)": 0.42}, "left_after_its_purge": {"O*": 12, "Mo*": 0.97, "MoO2*": 0.052}}]}, "simulated_window_up_to_400_°C": {"rev-vdW-DF2": "none", "r²SCAN+rVV10": "none", "optB88-vdW": "none", "RPBE": "none", "agreement": "No functional has one.", "rev-vdW-DF2, if every adsorbate crowds every other": "none", "rev-vdW-DF2, if a metal atom can join or leave the film with one halogen, as at a kink": "none"}}